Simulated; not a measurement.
{"formula": "NaHgCl3", "space_group": "Pnma", "property": "infrared spectrum", "method": {"name": "r²SCAN+rVV10, from the harmonic vibrations at Γ and the Born charges, with the response to a field in r²SCAN", "program": "dft", "known_error": "In our tests of r²SCAN on 200 measured infrared and Raman lines of 41 crystals, half of the frequencies were within 1.6% and nine in ten within 7%, soft ones worst, but no intensity was compared with a measurement."}, "notes": ["By symmetry, the optical modes are 10Ag + 5B1g + 10B2g + 5B3g, seen in Raman spectra alone; 9B1u + 4B2u + 9B3u, seen in infrared spectra alone; and 5Au, seen in neither.", "Only a few kinds of bond are examined in naming a mode's motion, so it may also stretch others.", "The lines are at their harmonic, transverse frequencies, and a negative one is imaginary. Stability away from Γ wasn't calculated. Intensities are areas, averaged over directions and for a mole of the formula as it's written. A relative one has the largest as 100, and is null where symmetry forbids the line. Brackets give the direction of the field that is absorbed. Only the main shares of the kinetic energy are given.", "The values leave out spin–orbit coupling.", "The remaining notes are on the crystal's structure and ground state.", "The gap of a halide in r²SCAN+rVV10 is typically 25 to 35% too narrow, by our tests."], "caution": "Some of these results are doubtful; see the notes after them.", "values": {"infrared_active_lines": 22, "strongest_line_cm-1": 160, "its_intensity_km_per_mol": 120, "total_intensity_km_per_mol": 600, "highest_polar_longitudinal_frequency_cm-1": 346, "lines": [{"frequency_cm-1": -14, "symmetry": "Au", "relative_intensity": null, "raman_active": false, "kinetic_energy": "Cl 83%"}, {"frequency_cm-1": -12, "symmetry": "B3g", "relative_intensity": null, "raman_active": true, "kinetic_energy": "Cl 75%, Hg 23%"}, {"frequency_cm-1": 9, "symmetry": "B1g", "relative_intensity": null, "raman_active": true, "kinetic_energy": "Cl 64%, Hg 36%"}, {"frequency_cm-1": 14, "symmetry": "B1u (∥ c)", "relative_intensity": 0, "raman_active": false, "kinetic_energy": "Hg 71%, Cl 21%"}, {"frequency_cm-1": 19, "symmetry": "B2u (∥ b)", "relative_intensity": 30, "raman_active": false, "kinetic_energy": "Cl 80%, Hg 20%"}, {"frequency_cm-1": 21, "symmetry": "Au", "relative_intensity": null, "raman_active": false, "kinetic_energy": "Hg 80%, Cl 19%"}, {"frequency_cm-1": 32, "symmetry": "B3g", "relative_intensity": null, "raman_active": true, "kinetic_energy": "Hg 76%, Cl 22%"}, {"frequency_cm-1": 33, "symmetry": "B1g", "relative_intensity": null, "raman_active": true, "kinetic_energy": "Hg 62%, Cl 37%"}, {"frequency_cm-1": 35, "symmetry": "B3u (∥ a)", "relative_intensity": 3, "raman_active": false, "kinetic_energy": "Hg 77%, Cl 21%"}, {"frequency_cm-1": 37, "symmetry": "Ag", "relative_intensity": null, "raman_active": true, "kinetic_energy": "Hg 74%, Cl 23%"}, {"frequency_cm-1": 38, "symmetry": "B2g", "relative_intensity": null, "raman_active": true, "kinetic_energy": "Hg 80%"}, {"frequency_cm-1": 46, "symmetry": "Ag", "relative_intensity": null, "raman_active": true, "kinetic_energy": "Hg 75%, Cl 22%"}, {"frequency_cm-1": 46, "symmetry": "B2g", "relative_intensity": null, "raman_active": true, "kinetic_energy": "Hg 66%, Cl 32%"}, {"frequency_cm-1": 49, "symmetry": "B3u (∥ a)", "relative_intensity": 16, "raman_active": false, "kinetic_energy": "Cl 76%, Na 21%"}, {"frequency_cm-1": 63, "symmetry": "B2u (∥ b)", "relative_intensity": 11, "raman_active": false, "kinetic_energy": "Cl 55%, Na 26%, Hg 19%"}, {"frequency_cm-1": 65, "symmetry": "Ag", "relative_intensity": null, "raman_active": true, "kinetic_energy": "Cl 69%, Na 18%"}, {"frequency_cm-1": 67, "symmetry": "Au", "relative_intensity": null, "raman_active": false, "kinetic_energy": "Cl 66%, Na 23%"}, {"frequency_cm-1": 70, "symmetry": "B1u (∥ c)", "relative_intensity": 0, "raman_active": false, "kinetic_energy": "Cl 74%"}, {"frequency_cm-1": 83, "symmetry": "B1u (∥ c)", "relative_intensity": 1, "raman_active": false, "kinetic_energy": "Cl 71%, Na 18%"}, {"frequency_cm-1": 86, "symmetry": "B2g", "relative_intensity": null, "raman_active": true, "kinetic_energy": "Cl 68%, Hg 19%"}, {"frequency_cm-1": 97, "symmetry": "B3u (∥ a)", "relative_intensity": 33, "raman_active": false, "kinetic_energy": "Cl 54%, Hg 34%"}, {"frequency_cm-1": 98, "symmetry": "B1g", "relative_intensity": null, "raman_active": true, "kinetic_energy": "Na 54%, Cl 46%"}, {"frequency_cm-1": 101, "symmetry": "Ag", "relative_intensity": null, "raman_active": true, "kinetic_energy": "Cl 76%, Na 21%"}, {"frequency_cm-1": 101, "symmetry": "B3g", "relative_intensity": null, "raman_active": true, "kinetic_energy": "Na 50%, Cl 50%"}, {"frequency_cm-1": 108, "symmetry": "B1u (∥ c)", "relative_intensity": 2, "raman_active": false, "kinetic_energy": "Cl 78%, Hg 18%"}, {"frequency_cm-1": 108, "symmetry": "B2g", "relative_intensity": null, "raman_active": true, "kinetic_energy": "Cl 65%, Na 33%"}, {"frequency_cm-1": 111, "symmetry": "B3u (∥ a)", "relative_intensity": 4, "raman_active": false, "kinetic_energy": "Cl 96%"}, {"frequency_cm-1": 127, "symmetry": "B1g", "relative_intensity": null, "raman_active": true, "kinetic_energy": "Cl 92%", "motion": "stretches Hg–Cl"}, {"frequency_cm-1": 127, "symmetry": "B3g", "relative_intensity": null, "raman_active": true, "kinetic_energy": "Cl 91%", "motion": "stretches Hg–Cl"}, {"frequency_cm-1": 136, "symmetry": "Ag", "relative_intensity": null, "raman_active": true, "kinetic_energy": "Cl 69%, Na 27%"}, {"frequency_cm-1": 138, "symmetry": "B1u (∥ c)", "relative_intensity": 19, "raman_active": false, "kinetic_energy": "Na 55%, Cl 45%"}, {"frequency_cm-1": 138, "symmetry": "B2g", "relative_intensity": null, "raman_active": true, "kinetic_energy": "Cl 81%, Na 16%"}, {"frequency_cm-1": 139, "symmetry": "B2u (∥ b)", "relative_intensity": 21, "raman_active": false, "kinetic_energy": "Cl 100%", "motion": "stretches Hg–Cl"}, {"frequency_cm-1": 139, "symmetry": "Au", "relative_intensity": null, "raman_active": false, "kinetic_energy": "Cl 99%", "motion": "stretches Hg–Cl"}, {"frequency_cm-1": 140, "symmetry": "B3u (∥ a)", "relative_intensity": 17, "raman_active": false, "kinetic_energy": "Cl 58%, Na 42%"}, {"frequency_cm-1": 159, "symmetry": "Ag", "relative_intensity": null, "raman_active": true, "kinetic_energy": "Cl 92%", "motion": "stretches Hg–Cl"}, {"frequency_cm-1": 159, "symmetry": "B2g", "relative_intensity": null, "raman_active": true, "kinetic_energy": "Cl 57%, Na 42%"}, {"frequency_cm-1": 160, "symmetry": "Au", "relative_intensity": null, "raman_active": false, "kinetic_energy": "Na 67%, Cl 33%"}, {"frequency_cm-1": 160, "symmetry": "B2u (∥ b)", "relative_intensity": 100, "raman_active": false, "kinetic_energy": "Na 67%, Cl 33%"}, {"frequency_cm-1": 171, "symmetry": "B3u (∥ a)", "relative_intensity": 75, "raman_active": false, "kinetic_energy": "Cl 65%, Na 35%"}, {"frequency_cm-1": 173, "symmetry": "Ag", "relative_intensity": null, "raman_active": true, "kinetic_energy": "Na 53%, Cl 41%"}, {"frequency_cm-1": 173, "symmetry": "B2g", "relative_intensity": null, "raman_active": true, "kinetic_energy": "Cl 73%, Na 21%", "motion": "stretches Hg–Cl"}, {"frequency_cm-1": 177, "symmetry": "B1u (∥ c)", "relative_intensity": 12, "raman_active": false, "kinetic_energy": "Cl 90%"}, {"frequency_cm-1": 178, "symmetry": "B3g", "relative_intensity": null, "raman_active": true, "kinetic_energy": "Cl 62%, Na 38%"}, {"frequency_cm-1": 179, "symmetry": "B1g", "relative_intensity": null, "raman_active": true, "kinetic_energy": "Cl 61%, Na 39%"}, {"frequency_cm-1": 189, "symmetry": "Ag", "relative_intensity": null, "raman_active": true, "kinetic_energy": "Na 69%, Cl 30%"}, {"frequency_cm-1": 193, "symmetry": "B1u (∥ c)", "relative_intensity": 57, "raman_active": false, "kinetic_energy": "Na 85%"}, {"frequency_cm-1": 196, "symmetry": "B3u (∥ a)", "relative_intensity": 14, "raman_active": false, "kinetic_energy": "Na 74%, Cl 25%"}, {"frequency_cm-1": 196, "symmetry": "B2g", "relative_intensity": null, "raman_active": true, "kinetic_energy": "Na 65%, Cl 33%"}, {"frequency_cm-1": 259, "symmetry": "Ag", "relative_intensity": null, "raman_active": true, "kinetic_energy": "Cl 95%", "motion": "stretches Hg–Cl"}, {"frequency_cm-1": 259, "symmetry": "B2g", "relative_intensity": null, "raman_active": true, "kinetic_energy": "Cl 93%", "motion": "stretches Hg–Cl"}, {"frequency_cm-1": 272, "symmetry": "B1u (∥ c)", "relative_intensity": 10, "raman_active": false, "kinetic_energy": "Cl 91%", "motion": "stretches Hg–Cl"}, {"frequency_cm-1": 278, "symmetry": "B3u (∥ a)", "relative_intensity": 0, "raman_active": false, "kinetic_energy": "Cl 91%", "motion": "stretches Hg–Cl"}, {"frequency_cm-1": 328, "symmetry": "B1u (∥ c)", "relative_intensity": 71, "raman_active": false, "kinetic_energy": "Cl 84%, Hg 15%", "motion": "stretches Hg–Cl"}, {"frequency_cm-1": 332, "symmetry": "Ag", "relative_intensity": null, "raman_active": true, "kinetic_energy": "Cl 84%, Hg 16%", "motion": "stretches Hg–Cl"}, {"frequency_cm-1": 333, "symmetry": "B3u (∥ a)", "relative_intensity": 2, "raman_active": false, "kinetic_energy": "Cl 81%, Hg 18%", "motion": "stretches Hg–Cl"}, {"frequency_cm-1": 345, "symmetry": "B2g", "relative_intensity": null, "raman_active": true, "kinetic_energy": "Cl 83%", "motion": "stretches Hg–Cl"}]}, "structure": {"cell": {"a": 8.219, "b": 4.063, "c": 15.493}, "sites": [["Na", "4c", 0.1287, 0.25, 0.0985], ["Hg", "4c", 0.1542, 0.25, 0.406], ["Cl", "4c", 0.1111, 0.25, 0.9151], ["Cl", "4c", 0.1478, 0.25, 0.5628], ["Cl", "4c", 0.5418, 0.25, 0.2327]], "relaxed_in": "r²SCAN+rVV10", "starting_structure": "a calculated one from the Materials Project"}, "ground_state": {"method": "r²SCAN+rVV10", "program": "dft", "energy_above_hull_meV_per_atom": 46, "magnetic_order": "none"}, "notes_on_the_results": {"notes": ["The Born charges, as means over directions and each element's atoms, are 1.22 for Na, 2.08 for Hg and −1.10 for Cl. A line's dipole needn't follow from the mean Born charges, since their principal values run from −1.79 to −0.51 for Cl.", "The polar mode at 19 cm⁻¹ is so soft that a small error in the forces would move it far.", "The lowest vibration at Γ, at 14i cm⁻¹, is too near zero to tell whether the crystal would distort.", "The remaining notes are on the crystal's structure and ground state.", "The crystal's relaxation moved far from the starting structure."]}, "run_times": {"this_property": ["r²SCAN+rVV10 finite-difference Γ-point phonons with their ground state (20 atoms, 16 k-points): 89 s on 16 vCPUs (Intel Xeon).", "r²SCAN DFPT permittivity and Born charges with their ground state (20 atoms, 16 k-points, further k-points of its own for the field's response): 19 s on 16 vCPUs (AMD EPYC).", "Together these used 29 vCPU-minutes."]}}